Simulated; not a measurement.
{"formula": "ZrSiO4", "space_group": "I4_1/amd", "property": "point defect", "of": {"defect": "Gd on Zr's site"}, "method": {"name": "HSE06 supercell at one k-point, with the atoms relaxed from where r²SCAN left them after a search in PBEsol, and corrected for its size, with r²SCAN's changes of energy in a larger supercell of 252 atoms, with the 4f electrons of Gd held in the core, as many as Gd³⁺ has", "program": "VASP 6.6.1, with our DFT code for the band gap and the permittivities, and pydefect 0.10.1 for the correction", "known_error": "This sort of defect wasn't checked systematically, but donors' levels deeper than 0.1 eV were 0.3 eV from measured ones on average, and anion vacancies' 0.5 eV; any level at which the 4f shell of Gd gains or loses an electron is missing, and so is any charge that needs one; it binds localised holes less deeply than our study in r²SCAN, by up to 2 eV in the widest gaps; those tests had no larger supercell and no relaxation in the hybrid."}, "notes": ["Charges from +1 to −1 were calculated, in a supercell of 96 atoms whose images lie 11.1 Å apart. There, at one mean-value k-point, away from Γ, VASP relaxed ten defect structures with PBEsol, and then, with r²SCAN, the best at each charge that the defect held. A relaxation stops, often at its first step in the second functional, once it is predicted to gain under 4 meV more in the first or 8 meV in the second, and that gain is counted. One that runs out of steps may have up to 50 meV left. The size correction (after Kumagai and Oba) uses a static permittivity of 11.9 to 12.6 by axis.", "The 4f electrons of Gd are held in the core, so any band edge, level or trapping that they would bring is left out.", "This Gd has no valence electron left to give once the defect's charge is −1, so at +1 the further holes are on the host's atoms, some of which may have formed a new bond. Only the nearest neighbours are listed, so longer bonds may be left out.", "The remaining notes are on the crystal's structure and ground state.", "The gap in r²SCAN is typically 20 to 30% too narrow, by our tests."], "caution": "Some of these results are doubtful; see the notes after them.", "structure": {"origin_choice": 2, "cell": {"a": 6.624, "c": 5.989}, "sites": [["Zr", "4a", 0, 0.75, 0.125], ["Si", "4b", 0, 0.25, 0.375], ["O", "16h", 0, 0.066, 0.1959]], "relaxed_in": "r²SCAN", "starting_structure": "a measured one from the Crystallography Open Database"}, "values": {"host_band_gap_eV": 6.45, "stable_charges": null, "transition_levels": [{"charges": "+1/-1", "above_valence_band_eV": null, "below_conduction_band_eV": null}]}, "ground_state": {"method": "r²SCAN", "program": "our DFT code", "energy_above_hull_meV_per_atom": 0, "magnetic_order": "none"}, "notes_on_the_results": {"notes": ["VASP then relaxed the perfect cell and three of the defect's structures in HSE06, on the same lattice. The perfect cell's atoms moved by up to 0.01 Å, which gained 0.01 eV, and the defect's structures were given the same moves beforehand. The valence-band top is the perfect cell's highest level, moved by r²SCAN's step from its k-point to the true top, and the gap of 6.4 eV is HSE06's by our DFT code.", "With r²SCAN, VASP also relaxed the states that are stable or nearly so in a larger supercell, of 252 atoms whose images lie 14.5 Å apart, and corrected them likewise. That changed their energies by −0.03 eV at +1, −0.04 eV at 0 and 0.00 eV at −1. HSE06 wasn't run in that cell, and its energies at those charges are given the same changes.", "As the Fermi level rises through the gap, the defect's charge seems to go from +1 to −1. (+1/−1) isn't settled: at a charge of 0, the study in r²SCAN, with self-interaction taken out, traps its hole, and the hybrid binds it less than that study does, and by under 0.6 eV if at all, starting from a structure from that study. Whatever that state's energy, the charges +1 and −1 cross 0.36 eV above the valence-band top and 6.08 eV below the conduction-band bottom, so the acceptor level is at least that deep. The charge of +1 may not be stable at all, since the state at a charge of 0 may lie lower.", "Counting from the valence-band top, the study from r²SCAN's energies, in the same gap, has (0/−1) at 0.80 eV. That study's energy at a charge of 0 isn't plain r²SCAN's, whose self-interaction tends to spread a carrier. The trapped hole's energy is taken from its orbital, as calculated in the same structure without that carrier.", "At a charge of −1, it has 8 O at 2.24 to 2.39 Å, where Zr had 8 O at 2.14 to 2.27 Å. At a charge of +1, it has 8 O at 2.16 to 2.48 Å, where Zr had 8 O at 2.14 to 2.27 Å, and 2 O atoms have moved 0.7 to 0.9 Å off their sites.", "The defect's own relaxation in HSE06 gained 0.05 eV at +1 and 0.00 eV at −1. With self-interaction taken out, the study in r²SCAN traps a hole 0.80 eV from the valence-band top, at a charge of 0. Methods can differ by half an eV or more on such a carrier, even on one structure.", "These further numbers aren't settled. A state at a charge of 0 isn't counted, since a carrier is bound less than in r²SCAN with its self-interaction taken out. If it is counted, then by HSE06's own states, at +1, 0 and −1, the metastable (0/−1) lies 0.28 eV above the valence-band top.", "No starting structure put a second hole into the first one's distortion, so a state with two may lie lower than any here, which would deepen its level or add one.", "HSE06 often makes so wide a gap too narrow, by a few tenths of an eV or, in the widest, by over 2 eV, so levels may lie further from one edge or both than is given, and one just inside the true gap may be missed."]}, "run_times": {"this_property": ["Our DFT code, r²SCAN single point (12 atoms, 4×4×4 k-mesh): 5 s on 4 vCPUs (AMD EPYC).", "Our DFT code, HSE06 single point with band energies (12 atoms, 45 k-points, bands at 5 k-points): 21 s on 16 vCPUs (AMD EPYC).", "Our DFT code, r²SCAN single point with band energies (12 atoms, 192 k-points, bands at 4 k-points): 8 s on 4 vCPUs (AMD EPYC).", "Our DFT code, r²SCAN DFPT Γ-point phonons, permittivity and Born charges with their ground state (12 atoms, 4×4×4 k-mesh, further k-points of its own for the field's response): 8 s on 16 vCPUs (AMD EPYC).", "pydefect, finite-size charge corrections, 21 runs: 2 to 4 s each on 4 vCPUs, summing to 49 s.", "Its runs, timed or not, include those on the perfect crystal, and the semilocal search for the defect's structures."]}}